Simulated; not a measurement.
{"formula": "YBr2F", "space_group": "P6_3/mmc", "property": "one free layer's structure and bands, and the energy to peel it off the crystal", "method": {"name": "r²SCAN+rVV10, with HSE06 for the gap that is marked so", "program": "dft", "known_error": "In our tests its exfoliation energies lay within the wide scatter of measurements for three crystals and 35% under the one measurement for a fourth, the gaps of 11 monolayers were on average a fifth narrower than tunnelling spectra give on a substrate (which itself narrows them), and the ionisation energies of three dichalcogenides were within 0.15 eV of the usual values on a substrate, so that with the narrow gaps their affinities came out 0.4 to 0.6 eV too large, while wide-gap BN's ionisation energy was 1.5 eV too small. Those tests were all without HSE06."}, "notes": ["The layer's values leave out spin–orbit coupling.", "The shortest contact between the crystal's layers is Br–Br.", "The layer was relaxed with about 14 Å of vacuum between its images, keeping its symmetry, and wasn't tested for distortions or unstable vibrations. Its cell is converged to about 0.3% by its stress, with any steps made between relaxations in fixed cells.", "The space group and the ground state are the bulk crystal's, as are the sizes of the errors in the later notes, though their warnings about the method hold for the layer too.", "The remaining notes are on the crystal's structure and ground state.", "The gap of a halide in r²SCAN+rVV10 is typically 25 to 35% too narrow, by our tests."], "caution": "Some of these results are doubtful; see the notes after them.", "values": {"exfoliation_energy_meV_per_Å2": 12.7, "exfoliation_energy_meV_per_atom": 43, "layer_band_gap_eV": 4.44, "layer_gap_is_direct": true, "layer_valence_top_at": "Γ", "layer_conduction_bottom_at": "Γ", "layer_band_gap_hse06_eV": 5.18, "layer_ionisation_energy_eV": 7.85, "layer_electron_affinity_eV": 3.41, "layer_magnetic_order": "none", "layer_thickness_between_outermost_nuclei_Å": 3.86, "layer_strain_when_freed_percent": 0.0, "layer_spacing_in_the_crystal_Å": 7.0, "shortest_contact_between_layers_Å": 3.89}, "structure": {"free_layer": {"layer_group_in_its_standard_setting": "p-6m2", "cell": {"a": 3.953, "b": 3.953, "gamma": 120.0}, "columns": ["element", "x", "y", "height_Å"], "atoms": [["Y", 0.6667, 0.3333, 0.0], ["Br", 0.0, 0.0, -1.928], ["Br", 0.0, 0.0, 1.928], ["F", 0.3333, 0.6667, 0.0]], "relaxed_in": "r²SCAN+rVV10"}, "bulk_crystal": {"cell": {"a": 3.953, "c": 13.991}, "sites": [["Y", "2b", 0, 0, 0.25], ["Br", "4f", "1/3", "2/3", 0.6124], ["F", "2c", "1/3", "2/3", 0.25]], "relaxed_in": "r²SCAN+rVV10", "starting_structure": "a calculated one, made by putting other elements into a structure from the Materials Project or the Crystallography Open Database and relaxing it with the learned potential PET-OMat"}}, "ground_state": {"method": "r²SCAN+rVV10", "program": "dft", "energy_above_hull_meV_per_atom": 0, "magnetic_order": "none"}, "notes_on_the_results": {"notes": ["Where the edges lie is less sure than the gap, since other valleys may come close.", "In HSE06, by the DFT code, at the same positions and without spin–orbit coupling, the layer's gap is 5.18 eV, direct or nearly so. The crystal's gap in HSE06 is 4.95 eV."]}, "run_times": {"this_property": ["r²SCAN+rVV10 single point, 6 runs: from 6 s to 9 s (both of those: 8 atoms, 72 k-points) on 4 vCPUs (Intel Xeon), summing to 43 s.", "r²SCAN+rVV10 relaxation in a fixed cell (4 atoms, 36 k-points, cell with vacuum, 3 steps): 7 s on 4 vCPUs (Intel Xeon).", "r²SCAN+rVV10 single point with band energies, 2 runs (4 atoms, 36 k-points, cell with vacuum): 7 s (bands at 11 k-points) and 12 s (bands at 56 k-points) on 4 vCPUs (Intel Xeon).", "HSE06 single point (4 atoms, 50 k-points, cell with vacuum): 7 s on 16 vCPUs (Intel Xeon).", "HSE06 single point (8 atoms, 50 k-points): 6 s on 16 vCPUs (Intel Xeon).", "Together these used 8.1 vCPU-minutes."]}}